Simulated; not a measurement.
{"material": "amorphous In₆₈Ge₁₉Zn₁₃ oxide", "family": "amorphous oxide semiconductors", "design": {"base": "In", "second": "Zn", "second_percent": 13, "third": "Ge", "third_percent": 19, "fourth": null, "fourth_percent": 0}, "nominal_atomic_percent": {"Ge": 7.51, "In": 26.88, "O": 60.47, "Zn": 5.14}, "method": "The learned potential PET-MAD-S 1.6 cooled 6 melts of about 98 atoms (starting temperature 3000 to 3500 K) at 67 to 77 K/ps, with its pressure corrected to DFT's, to 45% of their starting temperature, and then to 300 K in a few ps. r²SCAN+rVV10 then relaxed each glass's atoms and volume at 0 K. Springs kept the hot anions from pairing. So fast a quench leaves more disorder than a real glass has, and the composition may really crystallise or unmix. VASP then calculated the cells in r²SCAN+rVV10 at one k-point, without spin. A cell counts as relaxed if no force is over 0.15 eV/Å. A learned potential proposes how the ions follow a strain or a field, and directions in which it slides are pinned. That can leave one cell's modulus a fifth too high. The moduli are Voigt's averages, an upper bound. Neighbours are counted within 1.32 times the cation's usual distance to its three nearest anions, and their means are over the cations. The mean bond length averages each kind of bond's median. The formation energy is from the elements' crystals and molecules, whose runs had their own cutoff and k-meshes, with no correction. The electrons' responses are plain r²SCAN's. ε∞ is from our DFT code, by perturbation theory on a 3×3×3 mesh, with the cells as VASP had relaxed them. The ions' part of κ is VASP's, with Born charges from a finite field at one k-point. The spectrum is VASP's, of independent electrons on a 3×3×3 mesh, with the empty bands raised by HSE06's shift. Tauc's line is fitted where α is 30,000 to 200,000 per cm, and no gap is given where it ends well below the cells' lowest transitions. The index is at 633 nm, from our DFT code's ε∞, with that spectrum's dispersion.", "check_against_measurements": {"summary": "Against measurements on dense films and bulk glasses of oxides and oxynitrides, this method's mean error, and its root-mean-square error in a change, were: density 1% low and 5% (45 cases); Young's modulus 18% low and 21% (29 cases); index 1% high and 3% (34 cases); dielectric constant κ 3% low and 37% (76 cases); Tauc gap 13% low and 23% (31 cases, and 1 with no value). Over amorphous materials of all sorts, they were 1% high and 2% for 50 bond lengths, and 1% high and 13% for 53 coordination numbers. No formation energy or thermal conductivity was compared. Those cases had ε∞ from VASP's finite field at one k-point, so the index and κ with our DFT code's ε∞ haven't been compared with measurements.", "properties": {"density": {"bar": "met", "least_change_taken_as_resolved": "12%"}, "Young's modulus": {"bar": "missed, with an error in a change of 21% (23% among films), against a bar of 11% and 64% for predicting no change", "least_change_taken_as_resolved": "26%"}, "refractive index": {"bar": "missed, with an error in a change of 4.1% among films, against a bar of 3.5% and 19% for predicting no change", "least_change_taken_as_resolved": "7%"}, "dielectric constant κ": {"bar": "missed, with an error in a change of 37% (45% among films), against a bar of 15% and 90% for predicting no change", "least_change_taken_as_resolved": "57%"}, "mean bond length": {"bar": "missed, with an error in a change of 2.7% among films, against a bar of 2% and 22% for predicting no change", "least_change_taken_as_resolved": "4%"}, "mean coordination number": {"bar": "missed, with an error in a change of 13% (15% among films), against a bar of 10% and 69% for predicting no change", "least_change_taken_as_resolved": "17%"}}}, "density_g_per_cm3": {"mean": 6.336, "standard_error": 0.027, "cells": 6}, "youngs_modulus_gpa": {"mean": 100.287, "standard_error": 0.514, "cells": 6}, "refractive_index": {"mean": 2.121, "standard_error": 0.007, "cells": 4}, "static_dielectric_constant": {"mean": 14.881, "standard_error": 0.722, "cells": 4}, "mean_coordination": {"mean": 5.263, "standard_error": 0.034, "cells": 6}, "mean_bond_length_angstrom": {"mean": 2.081, "standard_error": 0.002, "cells": 6}, "formation_energy_ev_per_atom": {"mean": -1.76, "standard_error": 0.003, "cells": 6}, "reuss_lower_bound_on_youngs_modulus_gpa": 93.316, "neighbours": {"Ge": {"O": {"number": 4.409, "median_distance_angstrom": 1.79}}, "In": {"O": {"number": 5.646, "median_distance_angstrom": 2.155}}, "O": {"Ge": {"number": 0.546, "median_distance_angstrom": 1.79}, "In": {"number": 2.513, "median_distance_angstrom": 2.155}, "Zn": {"number": 0.38, "median_distance_angstrom": 2.01}}, "Zn": {"O": {"number": 4.5, "median_distance_angstrom": 2.01}}}, "notes_on_the_results": {"remarks": ["HSE06's highest filled and lowest empty levels at Γ, which may be a defect's, lie 2.11, 2.39, 2.32, 2.29 eV apart in the cells. It puts the six levels on each side of the gap 1.15 eV further apart, on average, than r²SCAN does.", "No Tauc gap is given, since the fitted line ends below the cells' lowest transitions.", "The cells' own indices are 2.109, 2.115, 2.142, 2.116, and those cells' mean density is 6.331 g/cm³."]}, "run_times": ["r²SCAN response to a field in our DFT code, 4 runs (96 to 99 atoms): 27 to 32 s each on one H100."]}